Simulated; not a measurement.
{"formula": "LaMgCoGa2", "space_group": "P4/mmm", "property": "electric field gradients and quadrupole couplings", "method": {"name": "r²SCAN", "program": "dft", "known_error": "In our tests on 74 crystals, none a known magnet or with a U, 83 quadrupole couplings lay typically 10% from the measured ones, but small ones can be far off, and in four salts with nearly degenerate d orbitals Fe's Mössbauer splittings were mostly 1.6 to 3 times too large."}, "notes": ["The gradients are for atoms at rest. Vzz is the tensor's principal value of largest size. A coupling is the size of eQVzz/h, for the isotope's tabulated quadrupole moment Q (Stone, IAEA, INDC(NDS)-0833, 2021).", "The gradients are those of the magnetic state, whose order, uneven filling of the orbitals or slight distortion can give a site a gradient or an asymmetry that the structure's symmetry forbids. Where it makes a site's atoms differ, the largest is given. An NQR line leaves out the hyperfine field of that order, which would split it.", "The remaining notes are on the crystal's structure and ground state.", "r²SCAN puts the magnetic metals Cr, Fe and Co too low in energy beside many of their compounds, so one that has been made can seem unstable, most of all where that element is among its competing phases."], "caution": "Some of these results are doubtful; see the notes after them.", "structure": {"cell": {"a": 4.605, "c": 4.724}, "sites": [["La", "1a", 0, 0, 0], ["Mg", "1c", 0.5, 0.5, 0], ["Co", "1d", 0.5, 0.5, 0.5], ["Ga", "2e", 0, 0.5, 0.5]], "relaxed_in": "r²SCAN", "starting_structure": "a calculated one from the Alexandria database"}, "values": {"sites": {"La": {"Vzz_1e21_V_per_m2": -0.96, "asymmetry": 0.0, "isotope": "139La", "quadrupole_coupling_size_MHz": 4.76, "highest_NQR_line_MHz": 1.02}, "Mg": {"Vzz_1e21_V_per_m2": -2.91, "asymmetry": 0.0, "isotope": "25Mg", "quadrupole_coupling_size_MHz": 14.0, "highest_NQR_line_MHz": 4.21}, "Co": {"Vzz_1e21_V_per_m2": -2.15, "asymmetry": 0.0, "isotope": "59Co", "quadrupole_coupling_size_MHz": 21.8, "highest_NQR_line_MHz": 4.67}, "Ga": {"Vzz_1e21_V_per_m2": -12.6, "asymmetry": 0.61, "Vzz_axis": "at right angles to c (towards a neighbouring Co)", "isotope": "69Ga", "quadrupole_coupling_size_MHz": 52.0, "highest_NQR_line_MHz": 27.6}}}, "ground_state": {"method": "r²SCAN", "program": "dft", "energy_above_hull_meV_per_atom": 147, "magnetic_order": "antiferromagnetic"}, "notes_on_the_results": {"notes": ["By Löwdin's projections, Ga's p orbital along the axis of Vzz holds 0.91 electrons, and the two across it 0.76 each on average. These counts move charge from anions to cations, so they compare only between sites with like neighbours, and to about 0.03 electron. In our tests an imbalance of under 0.2 electron followed the gradient poorly.", "At La, Mg and Co, a coarser mesh of k-points may change the gradient by up to a quarter, or by 0.04 × 10²¹ V/m² where it is small.", "The remaining notes are on the crystal's structure and ground state.", "Only some starts reach its moments, and DFT often gives such a metal moments that the real one lacks, so this one's may not be real."]}, "run_times": {"this_property": ["r²SCAN single point with electric field gradients, 2 runs (10 atoms, spin-polarised): 46 s (968 k-points) and 61 s (1,944 k-points) on 16 vCPUs (AMD EPYC).", "r²SCAN single point (10 atoms, 432 k-points, spin-polarised): 23 s on 16 vCPUs (AMD EPYC).", "Together these used 35 vCPU-minutes."]}}